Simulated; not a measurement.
{"formula": "Sn2P2Se6", "space_group": "P2_1/c", "property": "point defect", "of": {"defect": "Cl on Se's site", "site": ["Se", "4e", 0.1048, 0.1881, 0.9412]}, "method": {"name": "HSE06 supercell at one k-point, with the atoms held where r²SCAN+rVV10 left them after a search in PBEsol, and corrected for its size", "program": "VASP 6.6.1, with our DFT code for the band gap and the permittivities, and pydefect 0.10.1 for the correction"}, "notes": ["Only the nearest neighbours are listed, so longer bonds may be left out.", "The remaining notes are on the crystal's structure and ground state.", "The gap in r²SCAN+rVV10 is typically 20 to 30% too narrow, by our tests."], "caution": "Some of these results are doubtful; see the notes after them.", "structure": {"cell": {"a": 6.852, "b": 7.673, "c": 11.909, "beta": 124.36}, "sites": [["Sn", "4e", 0.2482, 0.128, 0.2891], ["P", "4e", 0.1224, 0.6062, 0.0673], ["Se", "4e", 0.1048, 0.1881, 0.9412], ["Se", "4e", 0.2912, 0.6985, 0.9646], ["Se", "4e", 0.3783, 0.0065, 0.7669]], "relaxed_in": "r²SCAN+rVV10", "starting_structure": "a measured one from the Crystallography Open Database"}, "values": {"host_band_gap_eV": 1.71, "stable_charges": null, "transition_levels": [{"charges": "+1/-1", "above_valence_band_eV": null, "below_conduction_band_eV": null}]}, "ground_state": {"method": "r²SCAN+rVV10", "program": "our DFT code", "energy_above_hull_meV_per_atom": 12, "magnetic_order": "none"}, "notes_on_the_results": {"notes": ["Charges from +1 to −1 were calculated, in a supercell of 60 atoms whose images lie 10.3 Å apart. There, at one mean-value k-point, away from Γ, VASP relaxed twelve defect structures with PBEsol, and then, with r²SCAN+rVV10, the best at each charge that the defect held. A relaxation stops, often at its first step in the second functional, once it is predicted to gain under 4 meV more in the first or 8 meV in the second, and that gain is counted. One that runs out of steps may have up to 50 meV left. The size correction (after Kumagai and Oba) uses a static permittivity of 29 to 60 by axis. Of three sites it is on the one that is lowest at a charge of +1, by 0.17 and 0.34 eV in PBEsol. Its other charges were started only there, and on another site its levels may differ.", "VASP then ran HSE06 on two of the defect's structures and on the perfect cell, with the atoms held. Those are the states that were stable in r²SCAN or might become so, and the hybrid hasn't tested any other charge. The valence-band top is the perfect cell's highest level, moved by r²SCAN's step from its k-point to the true top, and the gap of 1.7 eV is HSE06's by our DFT code. These values leave out spin–orbit coupling, which narrows the ground state's gap by 0.03 eV.", "As the Fermi level rises through the gap, the defect's charge seems to go from +1 to −1. (+1/−1) isn't settled: at a charge of 0, the search for a trapped electron found only one that has at most a quarter of its orbital on any one atom, and whose depth this method can't give. Such a carrier can still be a small polaron that one atom shares with its neighbours. By r²SCAN or r²SCAN+rVV10, with the self-interaction taken out, most that we examined had over two thirds of their orbital on seven atoms. Whatever that state's energy, the charges +1 and −1 cross 1.05 eV above the valence-band top and 0.67 eV below the conduction-band bottom, so the donor level is at least that deep. The charge of −1 may not be stable at all, since the state at a charge of 0 may lie lower.", "Counting from the valence-band top, the study from r²SCAN+rVV10's energies, in the same gap, has (+1/−1) unsettled at 0.93 eV.", "At a charge of +1, it has 1 P at 2.06 Å, where Se had 1 P at 2.18 Å, and lies 0.3 Å off the site. At a charge of −1, it has 1 Sn at 2.53 Å and 1 P at 3.07 Å, where Se had 1 P at 2.18 Å, and lies 0.8 Å off the site.", "Another form of this crystal is 2 meV per atom lower, so this one may be unstable to a distortion that this supercell can't hold."], "on_the_method": {"known_error": "Twenty donors' levels were 0.13 eV from measured ones on average, but the eight deeper than 0.1 eV were 0.3 off and the worst 1.2."}}, "run_times": {"this_property": ["Our DFT code, r²SCAN single point (20 atoms, 24 k-points): 20 s on 4 vCPUs (AMD EPYC).", "Our DFT code, r²SCAN single point (20 atoms, 72 k-points): 13 s on 16 vCPUs (AMD EPYC).", "Our DFT code, r²SCAN single point with band energies, 3 runs (20 atoms, 24 k-points): from 14 s (bands at 44 k-points) to 22 s (bands at 71 k-points) on 16 vCPUs (AMD EPYC), summing to 52 s.", "Our DFT code, HSE06 single point with band energies (20 atoms, 36 k-points, bands at 6 k-points): 5.8 min on 32 vCPUs (AMD EPYC).", "Our DFT code, r²SCAN single point with band energies (20 atoms, 36 k-points, bands at 4 k-points): 24 s on 4 vCPUs (AMD EPYC).", "Our DFT code, r²SCAN DFPT Γ-point phonons, permittivity and Born charges with their ground state (20 atoms, 36 k-points, further k-points of its own for the field's response): 3.4 min on 16 vCPUs (AMD EPYC).", "Our DFT code, r²SCAN DFPT Γ-point phonons with their ground state (20 atoms, 120 k-points): 3.2 min on 16 vCPUs (AMD EPYC).", "pydefect, finite-size charge corrections, 29 runs: 2 to 5 s each on 4 vCPUs, summing to 89 s.", "Its runs, timed or not, include those on the perfect crystal, and the semilocal search for the defect's structures."]}}